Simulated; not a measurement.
{"formula": "KO2", "space_group": "P2_1/c", "property": "dielectric response", "method": {"name": "PBEsol perturbation theory, at 0 K", "program": "dft", "known_error": "In our tests of PBEsol on magnetic insulators, nearly all with a U, the electronic permittivity was typically 17% above the measured one (17 crystals, whose mean errors ran from 5 to 40%), and the static one typically 15% off, mostly too high, and at worst by about 43% (19, many measured at room temperature)."}, "notes": ["The remaining notes are on the crystal's structure and ground state.", "Where the moments lie on non-metals, the gap in r²SCAN can be far narrower than a hybrid functional's.", "r²SCAN can choose the wrong magnetic order, or give one to a crystal that really has none."], "caution": "The crystal's structure or ground state is in some doubt; see the notes after the results.", "structure": {"cell": {"a": 4.288, "b": 5.485, "c": 8.772, "beta": 101.68}, "sites": [["K", "4e", 0.2423, 0.2314, 0.1237], ["O", "4e", 0.1564, 0.7328, 0.1731], ["O", "4e", 0.3647, 0.7322, 0.0789]], "relaxed_in": "r²SCAN", "starting_structure": "a calculated one from the Materials Project"}, "values": {"static_permittivity": null, "electronic_permittivity": null, "ionic_permittivity": null, "refractive_index": null, "principal_refractive_indices": null, "birefringence": null, "reflectance_below_the_gap": null, "electronic_polarisability_Å3_per_formula_unit": null, "static_permittivity_tensor": null, "electronic_permittivity_tensor": null, "born_charges_e": null, "infrared_active_frequencies_cm-1": null, "permittivity_that_each_adds": null, "other_optical_frequencies_cm-1": null, "highest_polar_longitudinal_frequency_cm-1": null}, "ground_state": {"method": "r²SCAN", "program": "dft", "energy_above_hull_meV_per_atom": 0, "magnetic_order": "ferromagnetic"}, "notes_on_the_results": {"notes": ["No permittivity is given. In r²SCAN the gap is under 0.3 eV, so the crystal was relaxed again in PBEsol. These results are for that crystal, and the structure that is given is the one from which it began. The new cell is 2.9% smaller, with the space group I4/mmm. Any axes, sites and symmetries in these results are that group's. In PBEsol the crystal has no gap, so it screens a steady field completely.", "The remaining notes are on the crystal's structure and ground state.", "The crystal's relaxation moved far from the starting structure.", "The gap depends on the magnetic order: on the k-points of the final runs in r²SCAN, an order with opposed spins at +3.4 meV per O has a gap about 0.3 eV wider than the given order's."]}, "run_times": {"this_property": ["PBEsol single point (12 atoms, 60 k-points, spin-polarised): 6 s on 4 vCPUs (AMD EPYC).", "PBEsol single point (3 atoms, 4,624 k-points, spin-polarised): 7 s on 16 vCPUs (AMD EPYC).", "PBEsol relaxation, 2 runs (12 atoms, spin-polarised): 10 s (490 k-points, 2 steps) and 16 s (216 k-points, 8 steps) on 16 vCPUs (AMD EPYC).", "PBEsol single point with band energies, 2 runs (3 atoms, 4,624 k-points, spin-polarised): 10 s (bands at 40 k-points) and 11 s (bands at 1,186 k-points) on 16 vCPUs (AMD EPYC).", "Together these used 15 vCPU-minutes."]}}